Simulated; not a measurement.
{"formula": "LaRh", "space_group": "Cmcm", "property": "surface energy and work function", "of": {"face": "(1 1 0)", "termination": "La, with Rh at 1.03 Å beneath it as cut"}, "method": {"name": "r²SCAN on a slab", "program": "dft", "known_error": "In our r²SCAN tests, work functions were 0.2 eV too low on average and up to 0.7 (37 faces of 16 crystals), and five elements' mean surface energies within 21% of measurement; compounds' are untested."}, "notes": ["The surface stress is rough: in our test on one face of a metal, it went from 0.8 to 1.9 N/m with the mesh and the thickness.", "The cut breaks 23.8 La–La (3.80 to 3.97 Å) and 23.8 La–Rh (2.92 to 3.28 Å) bonds per nm², for the two new faces together.", "The slab is bare and stoichiometric. A learned potential (PET-OMat) chose its cut and starting positions, from which r²SCAN relaxed it. A reconstruction may have been missed, and no other thickness was tried."], "structure": {"cell": {"a": 3.972, "b": 11.518, "c": 4.13}, "sites": [["La", "4c", 0, 0.1383, 0.25], ["Rh", "4c", 0, 0.4118, 0.25]], "relaxed_in": "r²SCAN", "starting_structure": "a calculated one from the Materials Project", "slab": {"atoms": 16, "thickness_A": 15.0, "surface_cell": {"a": 4.13, "b": 6.09, "gamma": 90.0}}}, "values": {"surface_energy_J_per_m2": 1.15, "work_function_eV": 2.37, "tensile_surface_stress_averaged_over_directions_N_per_m": 1.8, "outer_atoms_move_out_from_slab_middle_A": {"La": -0.15}}, "ground_state": {"method": "r²SCAN", "program": "dft", "energy_above_hull_meV_per_atom": 43, "magnetic_order": "none"}, "notes_on_the_results": {"notes": ["The remaining notes are on the crystal's structure and ground state.", "The crystal lies 43 meV per atom above another structure of this formula, one from Alexandria in space group P6_3/mmc."]}, "run_times": {"this_property": ["The learned potential PET-OMat, first guess at the structure, which DFT may not use (4 atoms): 7 s on 4 vCPUs (Intel Xeon).", "The learned potential PET-OMat, screening and relaxations of candidate slabs, 3 runs (at most 112 atoms): from 31 s (1 face) to 78 s (12 faces) on 16 vCPUs (Intel Xeon), summing to 2.4 min.", "r²SCAN relaxation in a fixed cell, 4 runs (cell with vacuum): from 19 s (12 atoms, 90 k-points, 4 steps) to 3.3 min (32 atoms, 30 k-points, 6 steps) on 16 vCPUs (AMD EPYC), summing to 5.3 min.", "r²SCAN single point, 5 runs: from 19 s (12 atoms, 196 k-points, cell with vacuum) to 2.2 min (32 atoms, 63 k-points, cell with vacuum) on 16 vCPUs (AMD EPYC), summing to 4.0 min.", "r²SCAN single point, 3 runs (4 atoms): from 19 s (3,136 k-points) to 39 s (2,268 k-points) on 4 vCPUs (AMD EPYC), summing to 93 s.", "Together these used 3.2 vCPU-hours.", "These runs were for 4 cuts of its faces together."]}}